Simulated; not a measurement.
{"formula": "NiTa2O6", "space_group": "Pbcn", "property": "orbital make-up of the electronic states", "method": {"name": "r²SCAN+U (U = 2.4 eV on Ni), with Löwdin's projections of the states", "program": "our DFT code", "known_error": "In our tests on eleven compounds of Cr to Ni, VASP's U, which acts on other orbitals than our DFT code's, gave the d states 1 to 9 points more of the valence edge, in one made the lowest empty state another band's, and moved the d states' centre up by up to 0.4 eV and the anion's p down by up to 0.6 in the five where those were compared, while another choice of orbitals often changes a share by 10 to 60% of itself."}, "notes": ["Our DFT code projects the states on free atoms' orbitals, made orthogonal by Löwdin's method, and our own script averages over energy, so counts and shares are approximate.", "A shell's centre is the mean energy of the middle 80% of its filled states, over all its element's atoms, and its marks are the means around their 10% and 90% points. Its count includes its share of the bonds, so a formally empty shell has one too.", "What a shell has below the lowest energy that is counted, as in the 2s bands of N, O and F, is left out, so its count can be short.", "Energies are from the valence-band top, and states are counted down to −12 eV. A shell may have gaps between its marks, so its centre is a mean and needn't be a level. Weight in a distant band can pull a mark far out, and the centre too.", "The U lowers the filled states of the shell that it acts on and raises the empty ones, so these figures depend on its size.", "The shares of the highest filled and the lowest empty state are means over any states that are degenerate with them. Those within 0.3 eV can differ, since a flatter band nearby can outweigh that state.", "The rest of the states lies in shells that aren't named, such as most elements' outer s, or in no orbital, as between the atoms. Most metals' empty p shells aren't projected on, so their neighbours' counts and shares take in part of that weight.", "These states are calculated without spin–orbit coupling, which would split Ta 5d.", "The remaining notes are on the crystal's structure and ground state.", "In our tests on oxides of divalent Mn or Ni, the gap in r²SCAN with a U was mostly too narrow, by up to 1.8 eV.", "r²SCAN+U can choose the wrong magnetic order, or give one to a crystal that really has none."], "caution": "The crystal's structure or ground state is in some doubt; see the notes after the results.", "structure": {"cell": {"a": 14.073, "b": 5.7, "c": 5.033}, "sites": [["Ni", "4c", 0, 0.1522, 0.25], ["Ta", "8d", 0.1591, 0.3227, 0.7529], ["O", "8d", 0.0788, 0.1151, 0.9106], ["O", "8d", 0.0951, 0.394, 0.4236], ["O", "8d", 0.2441, 0.3755, 0.0789]], "relaxed_in": "r²SCAN+U (U = 2.4 eV on Ni)", "starting_structure": "a guess, made by putting other elements into a known structure and scaling its cell"}, "values": {"filled_shells": {"Ni 3d": {"electrons_per_atom": 8.2, "centre_eV": -2.21, "lower_mark_eV": -4.9, "upper_mark_eV": -0.6}, "Ta 5d": {"electrons_per_atom": 2.3, "centre_eV": -4.01, "lower_mark_eV": -5.6, "upper_mark_eV": -1.5}, "O 2p": {"electrons_per_atom": 4.9, "centre_eV": -2.85, "lower_mark_eV": -5.3, "upper_mark_eV": -0.8}}, "shares_within_0.3_eV_of_the_valence_band_top_percent": {"O 2p": 70, "Ni 3d": 23, "Ta 5d": 4, "the rest": 2}, "shares_within_0.3_eV_of_the_conduction_band_bottom_percent": {"Ta 5d": 47, "Ni 3d": 42, "O 2p": 7, "the rest": 4}, "shares_of_the_highest_filled_state_percent": {"O 2p": 72, "Ni 3d": 22, "Ta 5d": 4, "the rest": 2}, "shares_of_the_lowest_empty_state_percent": {"Ta 5d": 55, "Ni 3d": 38, "O 2p": 4, "the rest": 4}, "other_spins_edge_below_the_valence_band_top_eV": 0.3, "other_spins_edge_above_the_conduction_band_bottom_eV": 0.44, "top_and_bottom_have_opposite_spins": true}, "ground_state": {"method": "r²SCAN+U", "program": "our DFT code", "energy_above_hull_meV_per_atom": 0, "magnetic_order": "ferromagnetic", "kind_of_order_is_decided_in_this_method": false}, "notes_on_the_results": {"notes": ["The remaining notes are on the crystal's structure and ground state.", "The magnetic order is undecided, since the lowest states are too close to rank with confidence.", "The gap depends on the order: in r²SCAN+U and on the same k-points, another state, with opposed spins and no net moment, has a gap that is 0.09 eV wider."]}, "run_times": {"this_property": ["Our DFT code, r²SCAN+U single point with density of states (36 atoms, 75 k-points, 440-point k-mesh for the density of states, spin-polarised): 2.3 min on 16 vCPUs (AMD EPYC)."]}}